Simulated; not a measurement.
{"series": "Reduction of Mo(IV) with 3 × fluoride, at a net charge of q, to Mo(III), with a proton for each electron", "what_changes": "the net charge q, by protons", "about": "These values are gathered from the members' own records, and the series may have further members that aren't given here. A pair of members is compared in the methods that have both. The methods disagree on it if two put it in opposite orders, each by more than any stated margin, and it's otherwise too close to tell if one is within that margin. Signs are counted likewise. A percentage is null where the mean size is within the margin. Agreement between methods doesn't show that they're right.", "quantities": [{"quantity": "standard potential against the hydrogen electrode, in V, with 12 outer waters", "methods_and_checks": ["Single points in def2-TZVPD and SMD water, with any CCSD(T) in a local approximation (DLPNO) and near its basis limit, on B3LYP-D4's structures and vibrations of the lowest forms that a learned potential proposed, at 25 °C. Any CCSD(T) has ωB97M-V's outer waters. All methods share their arrangements, which scatter by about 6 kJ/mol a solute, so small differences between members may be chance. Against 76 potentials that were measured, or follow from measured constants, ωB97M-V's values with 12 outer waters were 0.20 V off on average (34% of their mean size), with a mean error of +0.12. The other methods' average misses were: PBE0-D3(BJ) 0.19, r²SCAN-D4 0.31, CCSD(T) 0.08 (on 12). Between like-charged cases that differ only in the ion or the ligand, the 104 changes were off by 35% of their measured mean size, and 96% of the 83 of 0.2 V or more had the right sign. Within one oxidation state, the 46 changes were off by 14% of their measured mean size, and 100% of the 35 of 0.2 V or more had the right sign. The check of ωB97M-V, whose marks were 0.3 V, 50% and 85%, was passed."], "members": [{"member": "q = 0", "note": "[MoF₃(OH)(H₂O)₂] + H⁺ + e⁻ ⇌ [MoF₃(H₂O)₃].", "ωB97M-V": 0.37, "PBE0-D3(BJ)": 0.3, "r²SCAN-D4": 0.03}, {"member": "q = −1", "note": "[MoF₃(OH)₂(H₂O)]⁻ + H⁺ + e⁻ ⇌ [MoF₃(OH)(H₂O)₂]⁻.", "ωB97M-V": 0.3, "PBE0-D3(BJ)": 0.2, "r²SCAN-D4": -0.05}], "agreement": {"margin": 0.05, "all methods": {"on_each_member's_sign": {"agree": 0, "disagree": 0, "too_close_to_tell": 2}, "on_each_pair's_order": {"agree": 1, "disagree": 0}}, "PBE0-D3(BJ) against ωB97M-V": {"on_each_member's_sign": {"agree": 2, "disagree": 0}, "on_each_pair's_order": {"agree": 1, "disagree": 0}, "mean_difference": -0.085, "mean_absolute_difference_as_percent_of_the_mean_size": 25.4, "mean_absolute_difference_in_changes_between_members_as_percent_of_their_mean_size": 42.9}, "r²SCAN-D4 against ωB97M-V": {"on_each_member's_sign": {"agree": 0, "disagree": 0, "too_close_to_tell": 2}, "on_each_pair's_order": {"agree": 1, "disagree": 0}, "mean_difference": -0.345, "mean_absolute_difference_as_percent_of_the_mean_size": 103.0, "mean_absolute_difference_in_changes_between_members_as_percent_of_their_mean_size": 14.3}}}, {"quantity": "standard potential against the hydrogen electrode, in V, with no outer waters", "methods_and_checks": ["Single points in def2-TZVPD and SMD water, with any CCSD(T) in a local approximation (DLPNO) and near its basis limit, on B3LYP-D4's structures and vibrations of the lowest forms that a learned potential proposed, at 25 °C. Each species' form was chosen by ωB97M-V, allowing for outer waters, and so needn't be its lowest without them, or in another method. Against 76 potentials that were measured, or follow from measured constants, ωB97M-V's values with no outer waters were 0.47 V off on average (83% of their mean size), with a mean error of +0.43. The other methods' average misses were: PBE0-D3(BJ) 0.36, r²SCAN-D4 0.27, LC-ωPBE-D3(BJ) 0.44, CCSD(T) 0.29 (on 12). Between like-charged cases that differ only in the ion or the ligand, the 104 changes were off by 29% of their measured mean size, and 99% of the 83 of 0.2 V or more had the right sign. Within one oxidation state, the 46 changes were off by 18% of their measured mean size, and 100% of the 35 of 0.2 V or more had the right sign. The check of ωB97M-V, whose marks were 0.3 V, 50% and 85%, was missed."], "members": [{"member": "q = 0", "note": "[MoF₃(OH)(H₂O)₂] + H⁺ + e⁻ ⇌ [MoF₃(H₂O)₃].", "ωB97M-V": -0.05, "PBE0-D3(BJ)": -0.14, "r²SCAN-D4": -0.44, "LC-ωPBE-D3(BJ)": 0.01}, {"member": "q = −1", "note": "[MoF₃(OH)₂(H₂O)]⁻ + H⁺ + e⁻ ⇌ [MoF₃(OH)(H₂O)₂]⁻.", "ωB97M-V": -0.36, "PBE0-D3(BJ)": -0.47, "r²SCAN-D4": -0.76, "LC-ωPBE-D3(BJ)": -0.31}], "agreement": {"margin": 0.05, "all methods": {"on_each_member's_sign": {"agree": 1, "disagree": 0, "too_close_to_tell": 1}, "on_each_pair's_order": {"agree": 1, "disagree": 0}}, "PBE0-D3(BJ) against ωB97M-V": {"on_each_member's_sign": {"agree": 1, "disagree": 0, "too_close_to_tell": 1}, "on_each_pair's_order": {"agree": 1, "disagree": 0}, "mean_difference": -0.1, "mean_absolute_difference_as_percent_of_the_mean_size": 48.8, "mean_absolute_difference_in_changes_between_members_as_percent_of_their_mean_size": 6.5}, "r²SCAN-D4 against ωB97M-V": {"on_each_member's_sign": {"agree": 1, "disagree": 0, "too_close_to_tell": 1}, "on_each_pair's_order": {"agree": 1, "disagree": 0}, "mean_difference": -0.395, "mean_absolute_difference_as_percent_of_the_mean_size": 192.7, "mean_absolute_difference_in_changes_between_members_as_percent_of_their_mean_size": 3.2}, "LC-ωPBE-D3(BJ) against ωB97M-V": {"on_each_member's_sign": {"agree": 1, "disagree": 0, "too_close_to_tell": 1}, "on_each_pair's_order": {"agree": 1, "disagree": 0}, "mean_difference": 0.055, "mean_absolute_difference_as_percent_of_the_mean_size": 26.8, "mean_absolute_difference_in_changes_between_members_as_percent_of_their_mean_size": 3.2}}}]}